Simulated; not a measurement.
{"formula": "TiNi4Pt3", "space_group": "I4/mmm", "property": "magnetic ground state among collinear orders", "method": {"name": "r²SCAN", "program": "dft", "known_error": "On metals of V to Ni other than oxides and halides in our tests, it told rightly whether a magnet has a net moment or is an antiferromagnet in 82 of 96, made strong magnets' net moments 14% too large on average, and gave moments to 13 of 22 that have no magnetic order. Its competing phases and elements may have used any of our builds. Put on one zero, their energies agreed within 0.13 meV per atom in nine of ten, but about one magnetic run in fifty ended in another state."}, "notes": ["The moments are spins alone, and a site's is that within a sphere whose radius is about 0.4 of its atom's shortest bond.", "A label such as Pt1 counts that element's sites, in the structure's order.", "The values with spin–orbit coupling rest on a further run, with no atom moved and the spins started along c. All the others leave it out.", "Moments that are too large can reverse the polarisation's sign, as they do in iron.", "In our tests r²SCAN made most magnetic metals' net moments too large, a few by over half. A weak moment can be several times too large, and even a large one may not be real."], "caution": "Some of these results are doubtful; see the notes after them.", "values": {"magnetic_order": "ferrimagnetic", "kind_of_order_is_decided_in_this_method": false, "net_moment_μB_per_formula_unit": 0.78, "magnetisation_T": 0.088, "site_moments_μB": {"Ti": -0.14, "Ni": 0.22, "Pt1": 0.07, "Pt2": 0.07}, "spin_polarisation_at_fermi_level_percent": -37, "with_spin_orbit": {"sizes_of_spin_moments_μB": {"Ti": 0.13, "Ni": 0.22}, "net_spin_moment_μB_per_formula_unit": 0.83}, "without_it_on_the_same_k_points": {"sizes_of_spin_moments_μB": {"Ti": 0.16, "Ni": 0.26}, "net_spin_moment_μB_per_formula_unit": 0.96}, "list_of_orders": [{"order": "the ground state's order (spins opposed in all of the Ni–Ti pairs at 2.59 Å and none of the Ni–Ni pairs at 3.68 Å)", "energy_meV_per_magnetic_atom": 0}, {"order": "spins opposed in all of the Ni–Ti pairs at 2.59 Å and all of the Ni–Ni pairs at 3.68 Å", "energy_meV_per_magnetic_atom": 0.8}, {"order": "no moments", "energy_meV_per_magnetic_atom": 2.6}]}, "structure": {"cell": {"a": 3.771, "c": 14.446}, "sites": [["Ti", "2a", 0, 0, 0], ["Ni", "8g", 0, 0.5, 0.1227], ["Pt", "2b", 0, 0, 0.5], ["Pt", "4e", 0, 0, 0.2535]], "relaxed_in": "r²SCAN", "starting_structure": "a calculated one from the Alexandria database"}, "ground_state": {"method": "r²SCAN", "program": "dft", "energy_above_hull_meV_per_atom": 87}, "notes_on_the_results": {"notes": ["By their coarse meshes of k-points, the list's energies can be several meV off.", "The polarisation is averaged over about 0.1 eV, and is negative since it favours the minority spin.", "The magnetic order is undecided, since the lowest states are too close to rank with confidence. One of them has opposed spins and no net moment, and the values are for another. Spins are opposed in all of the Ni–Ti pairs at 2.59 Å and in none of the Ni–Ni pairs at 2.67 Å. DFT often gives a metal weak moments that the real one lacks, so this one's may not be real.", "No state is clearly lower than this one, of those found from 14 collinear starts. The list's distances and energies, per Ti or Ni atom, are from rougher runs with fewer k-points, on the structure relaxed from parallel spins. With the full k-points, and relaxed only where that promised a gain, the best other state whose large spins aren't parallel (spins opposed in all of the Ni–Ti pairs at 2.59 Å and all of Ni–Ni at 3.68 Å) lies 0.2 meV per Ti or Ni atom higher. One rougher run, whose opposed spins are slight within the atomic spheres, ended 2.3 meV per Ti or Ni atom above parallel spins, and isn't counted among the other states."]}}